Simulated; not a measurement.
{"formula": "ZrTe2", "space_group": "P-3m1", "property": "Seebeck coefficient against doping and temperature", "of": {"carriers": "holes"}, "method": {"name": "Boltzmann equation at a constant relaxation time, on r²SCAN's bands with spin–orbit coupling and without rVV10", "program": "The DFT code and BoltzTraP2 26.3.1", "known_error": "In our tests on six undoped semimetals at 300 K, it had the wrong sign in four, and missed the measured coefficients by 9 to 177 μV/K. Our only test on a doped crystal whose bands overlap by over 0.1 eV in r²SCAN was Cu₃SbSe₄, which is really a semiconductor, and there it missed measured coefficients by up to 340 μV/K."}, "notes": ["BoltzTraP2 interpolated the bands from 803 k-points that symmetry leaves distinct, and misses further points near the edges by about 1 meV.", "Each mass is that of one parabolic band with as many holes and the same conductivity or Seebeck coefficient. Those are of the holes alone, and count the undoped crystal's own among them.", "The values without an axis are for grains of all orientations side by side.", "While one sign of carrier conducts, the coefficient depends on how the relaxation time changes with energy, and not on its length. The second set of values has scattering in proportion to the density of states, which in doped crystals missed measurements by more, nearly always falling short, and sometimes had the wrong sign. Among undoped semimetals it had the measured sign in CoSi, NbP, NbAs and TaAs, but on r²SCAN's bands not in Fe₂VAl.", "Doping only moves the Fermi level in the static crystal's bands, which is crude at 10²¹ per cm³. Phonon drag and polarons are left out, and whether the crystal can be so doped or so heated isn't calculated."], "caution": "Some of these results are doubtful; see the notes after them.", "structure": {"cell": {"a": 3.991, "c": 6.723}, "sites": [["Zr", "1a", 0, 0, 0], ["Te", "2d", "1/3", "2/3", 0.2631]], "relaxed_in": "r²SCAN+rVV10", "starting_structure": "a calculated one from the Materials Project"}, "values": {"net_doping_per_cm3": [1e+18, 1e+19, 1e+20, 1e+21], "seebeck_coefficient_microvolt_per_K": {"300 K": [-16, -16, -15, 9], "600 K": [-29, -29, -27, 13], "900 K": [-35, -34, -31, 12]}, "seebeck_coefficient_with_scattering_by_density_of_states_microvolt_per_K": {"300 K": [11, 11, 11, 18], "600 K": [23, 23, 25, 23], "900 K": [29, 29, 30, 26]}, "seebeck_coefficient_by_axis_microvolt_per_K": {"a": {"300 K": [-20, -20, -18, 8], "600 K": [-36, -36, -33, 10], "900 K": [-44, -43, -40, 8]}, "c": {"300 K": [3, 3, 3, 13], "600 K": [10, 10, 10, 22], "900 K": [19, 19, 20, 31]}}, "conductivity_over_relaxation_time_1e18_per_ohm_m_s": {"300 K": [74, 74, 72, 66], "600 K": [77, 76, 75, 70], "900 K": [81, 81, 79, 75]}, "conductivity_over_relaxation_time_by_axis_1e18_per_ohm_m_s": {"a": {"300 K": [94, 94, 91, 79], "600 K": [98, 98, 95, 85], "900 K": [100, 100, 100, 92]}, "c": {"300 K": [33, 33, 33, 38], "600 K": [33, 33, 34, 39], "900 K": [34, 34, 34, 41]}}, "undoped_seebeck_coefficient_microvolt_per_K": {"300 K": -16, "600 K": -29, "900 K": -35}, "undoped_seebeck_coefficient_with_scattering_by_density_of_states_microvolt_per_K": {"300 K": 11, "600 K": 23, "900 K": 29}, "undoped_seebeck_coefficient_by_axis_microvolt_per_K": {"a": {"300 K": -20, "600 K": -36, "900 K": -44}, "c": {"300 K": 3, "600 K": 10, "900 K": 19}}, "undoped_conductivity_over_relaxation_time_1e18_per_ohm_m_s": {"300 K": 74, "600 K": 77, "900 K": 81}, "undoped_conductivity_over_relaxation_time_by_axis_1e18_per_ohm_m_s": {"a": {"300 K": 94, "600 K": 98, "900 K": 100}, "c": {"300 K": 33, "600 K": 33, "900 K": 34}}, "undoped_carriers_of_each_sign_per_cm3": {"300 K": 4.9e+20, "600 K": 5.4e+20, "900 K": 6.1e+20}, "fermi_level_below_the_valence_band_top_eV": {"300 K": [0.55, 0.55, 0.56, 0.73], "600 K": [0.56, 0.56, 0.57, 0.73], "900 K": [0.58, 0.58, 0.59, 0.74]}, "conductivity_mass_in_electron_masses": {"300 K": [0.34, 0.34, 0.34, 0.45], "600 K": [0.35, 0.35, 0.36, 0.46], "900 K": [0.38, 0.38, 0.39, 0.48]}, "seebeck_mass_in_electron_masses": {"300 K": [0.42, 0.42, 0.43, 0.52], "600 K": [0.44, 0.44, 0.45, 0.54], "900 K": [0.47, 0.47, 0.47, 0.56]}, "highest_power_factor_over_relaxation_time_1e10_W_per_m_K2_s": {"300 K": 0.55, "600 K": 1.1, "900 K": 1.1}, "doping_at_that_power_factor_per_cm3": {"300 K": 1e+21, "600 K": 1e+21, "900 K": 1e+21}, "seebeck_coefficient_at_that_power_factor_microvolt_per_K": {"300 K": 9, "600 K": 13, "900 K": 12}, "overlap_of_these_bands_eV": 0.73}, "ground_state": {"method": "r²SCAN+rVV10", "program": "dft", "energy_above_hull_meV_per_atom": 0, "magnetic_order": "none"}, "notes_on_the_results": {"notes": ["The undoped crystal's own electrons and holes change the coefficient by 10 μV/K or more up to 10²⁰ per cm³ at 300 K, up to 10²¹ at 600 K and up to 10²¹ at 900 K, and the second set's often at heavier doping and lower temperature too. Those values, of which some even have their sign reversed, hang on the overlap, and on giving electrons and holes the same relaxation time. r²SCAN can close a real gap. HSE06 gives these bands no gap.", "The bands have an overlap of 0.73 eV, against an overlap of 0.40 eV without spin–orbit coupling. A narrow gap or an overlap can change much with the method, and these results with it.", "Within 0.3 eV of their top, the valence bands have maxima at Γ (one valley) and at Γ (one valley, 0.14 eV lower).", "If the real crystal has a gap, even HSE06 may leave it too narrow or closed, since the structure was relaxed without one, which can move the bonds that set it.", "The undoped values hang on the overlap, and the coefficient above all on the assumption that electrons and holes have the same relaxation time. At 300, 600 and 900 K the two sets disagree even in its sign, so the bands alone don't settle it.", "The highest power factor is sought among the dopings of 10¹⁷ to 10²¹ per cm³ that give the coefficient the carriers' own sign, and leave the Fermi level within 0.5 eV of the overlap. At 300, 600 and 900 K it is still rising at one of those limits. At 300, 600 and 900 K its coefficient is under 100 μV/K in size, so the carriers' own conduction of heat would leave a poor thermoelectric.", "The remaining notes are on the crystal's structure and ground state.", "Spin–orbit coupling takes the ground state's density of states at the Fermi level from 0.20 to 0.26 per eV per atom."]}, "run_times": {"this_property": ["r²SCAN single point, 2 runs (3 atoms): 2 s (144 k-points) and 10 s (2,890 k-points) on 4 vCPUs (AMD EPYC).", "r²SCAN single point with band energies, 2 runs (3 atoms, 576 k-points): 5 s (bands at 21 k-points) and 7 s (bands at 320 k-points) on 4 vCPUs.", "r²SCAN single point with band energies (3 atoms, 576 k-points, bands at 943 k-points): 8 s on 16 vCPUs (AMD EPYC).", "r²SCAN+SOC single point with band energies, 4 runs (3 atoms, 648 k-points): from 14 s (bands at 54 k-points) to 37 s (bands at 284 k-points) on 16 vCPUs, summing to 1.9 min.", "BoltzTraP2, band interpolation and Boltzmann transport (3 atoms, 6 bands, 803 irreducible k-points): 38 s on 4 vCPUs (AMD EPYC).", "BoltzTraP2, band interpolation and search for valleys (3 atoms, 6 bands, 803 irreducible k-points): 34 s on 4 vCPUs (AMD EPYC).", "Together these used 39 vCPU-minutes."]}}